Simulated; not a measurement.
{"series": "Knocking atoms off bare Mo(110), then modified (added S: 4 in the cell, or 4.8 per nm²), along the normal", "what_changes": "the kicked atoms", "about": "These values are gathered from the members' own records, and the series may have further members that aren't given here. A pair of members is compared in the methods that have both. The methods disagree on it if two put it in opposite orders, each by more than any stated margin, and it's otherwise too close to tell if one is within that margin. Signs are counted likewise. A percentage is null where the mean size is within the margin. Agreement between methods doesn't show that they're right.", "quantities": [{"quantity": "the least kick that takes it off, in eV", "methods_and_checks": ["Molecular dynamics in r²SCAN in VASP, on few k-points, with each threshold found to within 3%. Where surfaces are compared, each has one site, chosen for its few bonds to the host, and beside a foreign atom if any is. It needn't be the easiest site. A group's atoms all get the same velocity, and the threshold for a recoil of just one of them could be quite different. A sample was searched again in other functionals. Three thresholds in r²SCAN were checked against electron-beam damage. A threshold's largest part is the energy to free an atom, which was checked by 24 elements' cohesive energies, without zero-point or spin–orbit terms. In r²SCAN those are a mean of 0.36 eV (6%) off, and the differences between elements 0.51 eV (25%), of which 94% have the right sign. The three thresholds meet the marks that were set beforehand, but those differences miss theirs, of 20%, so a comparison between elemental solids is rough."], "members": [{"member": "Mo from atom 50, with 11 bonds to Mo and S", "note": "It probably has to squeeze past another atom.", "r²SCAN": 7.56}, {"member": "MoS from atom 48, with 13 bonds to Mo and S", "note": "It probably has to squeeze past another atom.", "r²SCAN": 10.9}, {"member": "S from atom 60, with 3 bonds to Mo", "r²SCAN": 6.13}]}, {"quantity": "the frozen removal energy, in eV", "methods_and_checks": ["In VASP, on few k-points. The energy to take the kicked atoms far away with every atom frozen, theirs and the slab's, as single points on the r²SCAN structure. The slab and the free atoms are each neutral, and each the lowest that a few starting spins led to. The other methods start from r²SCAN's electronic states, and only rVV10 has long-range dispersion. Nothing relaxes, so it's more than a desorption energy. It can't be measured."], "members": [{"member": "Mo from atom 50, with 11 bonds to Mo and S", "r²SCAN": 7.12, "r²SCAN+rVV10": 7.54, "PBEsol": 8.81, "RPBE": 6.85}, {"member": "MoS from atom 48, with 13 bonds to Mo and S", "r²SCAN": 10.19, "r²SCAN+rVV10": 10.78, "PBEsol": 11.73, "RPBE": 9.2}, {"member": "S from atom 60, with 3 bonds to Mo", "r²SCAN": 5.85, "r²SCAN+rVV10": 6.07, "PBEsol": 6.39, "RPBE": 5.32}], "agreement": {"margin": 0.1, "all methods": {"on_each_member's_sign": {"agree": 3, "disagree": 0}, "on_each_pair's_order": {"agree": 3, "disagree": 0}}, "r²SCAN+rVV10 against r²SCAN": {"on_each_member's_sign": {"agree": 3, "disagree": 0}, "on_each_pair's_order": {"agree": 3, "disagree": 0}, "mean_difference": 0.41, "mean_absolute_difference_as_percent_of_the_mean_size": 5.3, "mean_absolute_difference_in_changes_between_members_as_percent_of_their_mean_size": 8.5}, "PBEsol against r²SCAN": {"on_each_member's_sign": {"agree": 3, "disagree": 0}, "on_each_pair's_order": {"agree": 3, "disagree": 0}, "mean_difference": 1.26, "mean_absolute_difference_as_percent_of_the_mean_size": 16.3, "mean_absolute_difference_in_changes_between_members_as_percent_of_their_mean_size": 26.5}, "RPBE against r²SCAN": {"on_each_member's_sign": {"agree": 3, "disagree": 0}, "on_each_pair's_order": {"agree": 3, "disagree": 0}, "mean_difference": -0.597, "mean_absolute_difference_as_percent_of_the_mean_size": 7.7, "mean_absolute_difference_in_changes_between_members_as_percent_of_their_mean_size": 16.6}}}]}